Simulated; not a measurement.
{"formula": "Zn2Si2As3P", "space_group": "C2", "property": "band gap under pressure", "method": {"name": "r²SCAN, from cells of slightly less and more volume with the shape and atoms relaxed, at 0 K", "program": "dft", "known_error": "In our tests of r²SCAN on nine mostly stiff crystals without moments, the gap's dE/d ln V was on average 1.0 eV from the measured one and its dE/dP 7 meV per GPa, though a soft crystal's error per GPa can be many times that."}, "notes": ["The remaining notes are on the crystal's structure and ground state.", "The gap in r²SCAN is typically 20 to 30% too narrow, by our tests."], "structure": {"cell": {"a": 12.109, "b": 5.558, "c": 5.537, "beta": 116.83}, "sites": [["Zn", "4c", 0.1212, 0, 0.8622], ["Si", "4c", 0.1232, 0.514, 0.3786], ["As", "2a", 0, 0.2727, 0], ["As", "4c", 0.2499, 0.7599, 0.2612], ["P", "2b", 0, 0.7401, 0.5]], "relaxed_in": "r²SCAN", "starting_structure": "a calculated one from the Materials Project"}, "values": {"gap_slope_with_pressure_meV_per_GPa": -25.4, "gap_slope_with_log_volume_eV": 2.05, "least_direct_gap_slope_with_log_volume_eV": 2.05, "hydrostatic_bulk_modulus_GPa": 81.0}, "ground_state": {"method": "r²SCAN", "program": "dft", "energy_above_hull_meV_per_atom": 4, "band_gap_eV": 1.43, "magnetic_order": "none"}, "notes_on_the_results": {"notes": ["With 2% less and more volume (steps of 0.02 in ln V), and the shape and atoms relaxed, the pressure changes by +1.69 and −1.55 GPa, which is a bulk modulus of 81.0 GPa. Each 1% of volume changes a by 0.33%, b by 0.33% and c by 0.34%, and the angles too.", "The r²SCAN gap changes by −42 meV when squeezed and by +40 meV when stretched, so dE/d ln V is 2.05 eV and dE/dP is −25.4 meV per GPa.", "The gap stays direct, so the least direct gap has nearly the same slope."]}, "run_times": {"this_property": ["r²SCAN relaxation in a fixed cell, 7 runs (8 atoms, 245 k-points): from 8 s (1 step) to 35 s (5 steps) on 16 vCPUs, summing to 2.6 min.", "r²SCAN single point with band energies, 3 runs (8 atoms, 60 k-points, bands at 76 k-points): 14 to 33 s each on 4 vCPUs (AMD EPYC), summing to 75 s.", "Together these used 47 vCPU-minutes."]}}